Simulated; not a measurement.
{"formula": "TiFe4Ni15", "space_group": "P4/mmm", "property": "magnetic ground state among collinear orders", "method": {"name": "r²SCAN", "program": "dft", "known_error": "On metals of V to Ni other than oxides and halides in our tests, it told rightly whether a magnet has a net moment or is an antiferromagnet in 82 of 96, made strong magnets' net moments 14% too large on average, and gave moments to 13 of 22 that have no magnetic order. Its competing phases and elements may have used any of our builds. Put on one zero, their energies agreed within 0.13 meV per atom in nine of ten, but about one magnetic run in fifty ended in another state."}, "notes": ["The moments are spins alone, and a site's is that within a sphere whose radius is about 0.4 of its atom's shortest bond.", "A label such as Fe1 counts that element's sites, in the structure's order.", "Moments that are too large can reverse the polarisation's sign, as they do in iron.", "r²SCAN puts the magnetic metals Cr, Fe and Co too low in energy beside many of their compounds, so one that has been made can seem unstable, most of all where that element is among its competing phases.", "In our tests r²SCAN made most magnetic metals' net moments too large, a few by over half. A weak moment can be several times too large, and even a large one may not be real."], "caution": "Some of these results are doubtful; see the notes after them.", "values": {"magnetic_order": "ferromagnetic", "kind_of_order_is_decided_in_this_method": false, "net_moment_μB_per_formula_unit": 21.59, "magnetisation_T": 1.15, "site_moments_μB": {"Ti": -0.12, "Fe1": 3.25, "Fe2": 3.22, "Ni1": 0.17, "Ni2": 0.82, "Ni3": 0.76, "Ni4": 0.79, "Ni5": 0.49, "Ni6": 0.81}, "spin_polarisation_at_fermi_level_percent": -58, "list_of_orders": [{"order": "parallel spins", "energy_meV_per_magnetic_atom": 0}, {"order": "spins opposed in none of the Fe1–Fe2 pairs at 3.49 Å, none of the Fe2–Fe2 pairs at 3.50 Å, none of the Fe1–Fe1 pairs at 3.53 Å and all at 7.16 Å", "energy_meV_per_magnetic_atom": 1.7}, {"order": "spins opposed in none of the Fe1–Fe2 pairs at 3.49 Å, all of the Fe2–Fe2 pairs at 3.50 Å, none of the Fe1–Fe1 pairs at 3.53 Å and none at 7.16 Å", "energy_meV_per_magnetic_atom": 33}, {"order": "spins opposed in all of the Fe1–Fe2 pairs at 3.49 Å, none of the Fe2–Fe2 pairs at 3.50 Å, none of the Fe1–Fe1 pairs at 3.53 Å and none at 7.16 Å", "energy_meV_per_magnetic_atom": 62}]}, "structure": {"cell": {"a": 3.527, "c": 17.643}, "sites": [["Ti", "1a", 0, 0, 0], ["Fe", "2g", 0, 0, 0.2029], ["Fe", "2g", 0, 0, 0.4008], ["Ni", "1c", 0.5, 0.5, 0], ["Ni", "2e", 0, 0.5, 0.5], ["Ni", "2h", 0.5, 0.5, 0.2018], ["Ni", "2h", 0.5, 0.5, 0.4007], ["Ni", "4i", 0, 0.5, 0.1032], ["Ni", "4i", 0, 0.5, 0.3015]], "relaxed_in": "r²SCAN", "starting_structure": "a calculated one from the Alexandria database"}, "ground_state": {"method": "r²SCAN", "program": "dft", "energy_above_hull_meV_per_atom": 14}, "notes_on_the_results": {"notes": ["By their coarse meshes of k-points, the list's energies can be several meV off.", "The polarisation is averaged over about 0.1 eV, and is negative since it favours the minority spin.", "The magnetic order is undecided, since the lowest states are too close to rank with confidence. One of them has opposed spins and no net moment, and the values are for another.", "This is the lowest state found from 27 collinear starts. The list's distances and energies, per magnetic atom, are from rougher runs with fewer k-points, on the structure relaxed from parallel spins. With the full k-points, and relaxed only where that promised a gain, the best other state lies 1.5 meV per magnetic atom higher. The list leaves out further states, from +35 up. The atoms that count as magnetic here are all of the Fe and 2/3 of the Ni."]}}